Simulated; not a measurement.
{"property": "binding of a point defect to a dislocation", "host": "Si", "host_structure": "diamond-cubic", "dislocation": "Frank partial of interstitial type", "burgers_vector": "1/3⟨111⟩, 3.14 Å long", "line": "⟨110⟩", "fault_plane": "{111}", "form": "5/7 ring, with every atom fourfold (rings as seen along the line)", "defect": "Fe in place of Si", "series": ["Substitutes for Si, and its vacancy, at the Frank partial of interstitial type in Si, by defect", "Fe in place of Si at the dislocations of Si, by dislocation", "Substitutional Fe at the Frank partial of interstitial type in diamond-cubic elements, by host"], "definition": "The defect's energy in the perfect crystal less that at its best place found at the core, each over the same cell without it, so that a positive value means attraction. The defect is defined by the atoms added and removed, and may take any shape. The main value has the Fermi level at the middle of each method's own gap, and on each side the charge that HSE06 makes stable there, among those found. The cores' own bands keep their filling.", "cell": "A periodic cell of 624 atoms, 15.4 Å long along the line, has two straight dislocations of opposite sign, joined by a ribbon of extrinsic stacking fault. Each lies 19 Å from the nearest other, and the cell was strained to cancel its mean stress, except along the line. One dislocation takes the defect.", "method": "Plane-wave PAW DFT in our DFT code, at 0 K, with no vibrations or spin–orbit coupling. Every run has a cutoff of 330 eV (the middle of its fade, and below the program's default for many elements) and Gaussian smearing of 0.01 eV. r²SCAN relaxed the structures, at its own lattice. The values in HSE06 and a dielectric-dependent r²SCAN hybrid (8.5% exact exchange, which is 1/ε∞ in r²SCAN) are single points on those. Each supercell's energy follows our DFT code's search for lower electronic states, magnetic ones included. The reference is a perfect supercell of 576 atoms with the same length along the line. Forces are under 0.02 eV/Å, at the k-point (¼, ¼, ¼). Charged cells have Kumagai and Oba's correction, with r²SCAN's static permittivity (a mean of 11.7), and the two cells are aligned by the potential at the atoms farthest from the cores. A charge counts only where our own test finds its carriers bound to the defect, and not spread through the cell or along a core. A carrier that only a hybrid's own relaxation would trap is missed.", "search": "At the core the learned potential PET-OMat made 66 relaxations, from unlike sites and from random leaps. At each charge of the main search another learned potential relaxed 46 starts. DFT relaxed 19 structures: the lowest of those and some sites picked for their strain or bonding, and at other charges its own lowest and some with a bond opened. The perfect crystal was searched likewise, with 10 in DFT. Each hybrid that ran at that charge takes the lower of the two, which in HSE06 is that structure.", "known_errors": "This kind of calculation missed its small check against measurements. In Si, r²SCAN binds neutral O 44% and neutral B 90% more strongly than measured, and neutral Au 53% more weakly, though measurements average over sites. A weaker check of sites, mostly against images of nitride alloys, passed with 9 of 10: in eight cases in GaN, AlN and diamond (four from one experiment) r²SCAN puts the solute on the observed side of the core, as its size alone would, and in GaN it picks the dislocation that gathers more Al, but not the one that gathers more Mg. Binding energies in other hosts, and the charge levels, are unchecked. In 15 repeats, a cell with 1.8 times the atoms changed r²SCAN's binding by 0.025 eV (3%) on average, and by up to 0.08 eV (20%) for a charged dopant in GaAs. In 5, a longer line changed it by 0.016 eV (1%) on average. In 29 random cases, two searches from different seeds, one twice as wide and neither with exchanges of atoms, gave main values within 0.05 eV in 25. For a vacancy and an interstitial in SiC they differed by 0.6 and 0.7 eV (19 and 66%). In 6 cases the energy at some charge differed by over 0.1 eV, so the other charges and the levels are less sure. On 67 bindings in 14 semiconductors, r²SCAN in VASP differed by 0.024 eV (2%) on average, and at most by 0.18 eV (43%), for Cu in InP. That leaves out five in which VASP ended in another spin state, and those in which it gave no value. In 58 tests of r²SCAN, PBEsol and RPBE on small cells, these settings gave forces within 0.5% of those at 600 eV with the default cores.", "charge": {"at_the_core": -1, "in_the_perfect_crystal": -1}, "binding_energy_eV": {"r²SCAN": 1.73, "HSE06": 1.82, "dielectric-dependent r²SCAN hybrid": 1.73}, "by_charge": {"+2": {"r²SCAN at the core": "leaves holes in a band", "r²SCAN in the perfect crystal": "4 Si at 2.38 Å, 2.0 μB, and metastable, as freeing carriers to a band gains 0.13 eV"}, "+1": {"r²SCAN at the core": "not calculated"}, "−1": {"r²SCAN at the core": "5 Si at 2.33–2.85 Å, 3.0 μB", "r²SCAN in the perfect crystal": "4 Si at 2.37 Å, 5.0 μB", "binding_eV": {"r²SCAN": 1.73, "HSE06": 1.82}}, "−2": {"r²SCAN at the core": "leaves electrons in a band", "r²SCAN in the perfect crystal": "leaves electrons in a band"}}, "charge_levels": {"about": "Transitions between the charges that count, in eV above the perfect crystal's valence edge, so with no shallow, hydrogen-like ones. HSE06 has only the charges that r²SCAN makes stable, or nearly so, in or near its gap, at the core or in the crystal. The core's are given only within the window in which the clean core stays neutral, as judged by the clean array's bands and by opening a bond to trap two carriers.", "HSE06": {"crystal's_gap": 1.15, "in_the_perfect_crystal": {"+1/0": 0.11, "0/−1": 0.4}, "window": [0.19, 0.8], "at_the_core": {"0/−1": 0.56}, "binding_eV_with_the_Fermi_level_at_the_window's_ends": [1.98, 1.82]}}, "by_place": {"about": "r²SCAN's binding at each unlike place that it relaxed, with the charge 0 there and in the perfect crystal.", "columns": ["x from the core's middle (Å)", "y", "the clean site's volume (% over the crystal's)", "nearest atoms", "binding (eV)"], "rows": [[0.7, -0.9, -2.9, "7 Si at 2.23–2.59 Å, with 2 μB, for 4 in the crystal", 1.86], [-1.6, -1.1, 5.0, "5 Si at 2.37–2.89 Å", 1.68], [0.3, 0.7, -3.9, "5 Si at 2.21–2.59 Å, with 2 μB, for 4 in the crystal", 1.66], [-0.3, -0.4, -2.9, "5 Si at 2.29–2.46 Å, with 2 μB, for 4 in the crystal", 1.55], [2.0, 0.8, -11.9, "6 Si at 2.33–2.60 Å, with 2 μB, for 4 in the crystal"], [-2.7, 2.3, 10.2, "4 Si at 2.38–2.52 Å, with 2 μB, for 4 in the crystal"], [8.2, 10.2, 0.0, "4 Si at 2.37–2.38 Å", 0.13, "between the dislocations"]]}, "structures_in_r²SCAN": {"about": "Of the main states. Atoms are given in Å from the guest, with z along the line, and at the core y normal to {111}. The crystal's nearest neighbours are 2.36 Å apart. A Löwdin charge depends on its basis, and suits only a comparison of the two places.", "clean_core": {"period_ang": 3.85, "in_7.70_ang_of_line": {"rings_of_3_4_5_or_7_atoms": {"5": 4, "7": 6}, "atoms_without_their_four_usual_neighbours": {}}, "shortest_and_longest_bonds_ang": {"Si–Si": [2.26, 2.54]}, "least_and_greatest_bond_angle_deg": [86, 133]}, "at_the_core": {"ang_from_the_core's_middle": 2.0, "side": "away from the extra half-plane (stretched)", "clean_site's_Voronoi_volume_percent_over_the_crystal's": 5.0, "clean_site's_neighbours": {"Si": 4}, "electron's_potential_energy_at_the_clean_site_over_the_far_atoms'_eV": -0.25, "nearest_atoms": "5 Si at 2.33–2.85 Å", "ang_off_its_site": 0.39, "host_atoms_that_moved_over_0.3_bonds": 0, "Lowdin_charge_e": 0.76, "moment_added_to_the_cell_muB": 3.0, "guest's_Hirshfeld_moment_muB": 2.71, "charge_correction_eV": 0.06, "atoms": ["Fe 0.00 0.00 0.00", "Si 1.69 0.64 1.46", "Si -0.94 0.93 2.00", "Si -1.37 0.96 -1.72", "Si -0.02 -2.48 -0.11", "Si 2.12 1.82 -0.55", "Si 1.73 0.57 -2.59", "Si -0.32 -0.15 -3.54", "Si -3.31 0.11 1.88", "Si 3.41 -1.03 1.54", "Si -2.32 -3.19 -0.10", "Si -1.12 3.43 1.83", "Si -3.56 0.13 -1.95", "Si 0.87 -3.59 1.81", "Si -0.22 -0.10 4.13", "Si -1.21 3.42 -2.08"]}, "in_the_perfect_crystal": {"nearest_atoms": "4 Si at 2.37 Å", "ang_off_its_site": 0.0, "host_atoms_that_moved_over_0.3_bonds": 0, "Lowdin_charge_e": 0.96, "moment_added_to_the_cell_muB": 5.0, "guest's_Hirshfeld_moment_muB": 3.45, "charge_correction_eV": 0.06, "atoms": ["Fe 0.00 0.00 0.00", "Si 1.12 -0.79 -1.93", "Si 1.12 -0.79 1.93", "Si -2.23 -0.79 0.00", "Si 0.00 2.37 0.00", "Si 0.01 -0.01 -3.84", "Si 0.01 -0.01 3.85", "Si -3.34 -0.01 -1.91", "Si -1.10 3.15 -1.91", "Si -3.34 -0.01 1.92", "Si -1.10 3.15 1.92", "Si -2.23 -3.14 0.00", "Si 3.33 -0.01 -1.93", "Si 1.12 -3.14 -1.93", "Si 3.33 -0.01 1.94", "Si 2.21 3.15 0.00", "Si 1.12 -3.14 1.94"]}}, "run_times": ["r²SCAN relaxation of the host alone in the dipole's cell, with a search for lower electronic states, in our DFT code (624 atoms): 403 s on 32 vCPUs (AMD EPYC).", "a search of a defect's sites and shapes, with the learned potential PET-OMat, 2 runs (576 to 624 atoms): 202 to 228 s each on 16 vCPUs (AMD EPYC).", "r²SCAN relaxation of the defect in the dipole's cell, with a search for lower electronic states, in our DFT code, 7 runs (624 atoms): 1,606 to 5,232 s each on 32 vCPUs (AMD EPYC, Intel Xeon).", "relaxations with a learned potential, and not DFT, 9 runs (576 to 624 atoms): 5 to 14 s each on one shared H100.", "r²SCAN relaxation of the defect in the dipole's cell, with a search for lower electronic states, in our DFT code, 12 runs (624 atoms): 56 to 99 s each on one H100.", "r²SCAN relaxation of the host after the guest has left, in the dipole's cell, with a search for lower electronic states, in our DFT code, 4 runs (624 atoms): 30 to 40 s each on one H100.", "HSE06 single point of the defect in the dipole's cell, with a search for lower electronic states, in our DFT code, 3 runs (624 atoms): 116 to 245 s each on one H100.", "HSE06 single point of the host alone in the dipole's cell, with a search for lower electronic states, in our DFT code (624 atoms): 51 s on one H200.", "r²SCAN relaxation of carriers that the clean core traps, in the dipole's cell, with a search for lower electronic states, in our DFT code, 2 runs (624 atoms): 420 to 443 s each on 32 vCPUs (AMD EPYC).", "dielectric-dependent r²SCAN hybrid single point of the defect in the dipole's cell, with a search for lower electronic states, in our DFT code (624 atoms): 214 s on one H100.", "dielectric-dependent r²SCAN hybrid single point of the host alone in the dipole's cell, with a search for lower electronic states, in our DFT code (624 atoms): 70 s on one H100.", "r²SCAN relaxation of the host alone in the perfect supercell, with a search for lower electronic states, in our DFT code (576 atoms): 321 s on 32 vCPUs (AMD EPYC).", "r²SCAN relaxation of the defect in the perfect supercell, with a search for lower electronic states, in our DFT code, 10 runs (576 atoms): 1,152 to 2,491 s each on 32 vCPUs (AMD EPYC, Intel Xeon).", "HSE06 single point of the defect in the perfect supercell, with a search for lower electronic states, in our DFT code, 4 runs (576 atoms): 175 to 263 s each on one H200.", "HSE06 single point of the host alone in the perfect supercell, with a search for lower electronic states, in our DFT code (576 atoms): 47 s on one H100.", "dielectric-dependent r²SCAN hybrid single point of the defect in the perfect supercell, with a search for lower electronic states, in our DFT code (576 atoms): 203 s on one H200.", "dielectric-dependent r²SCAN hybrid single point of the host alone in the perfect supercell, with a search for lower electronic states, in our DFT code (576 atoms): 56 s on one H200."]}